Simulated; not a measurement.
{"formula": "AgGaP2S6", "space_group": "C2", "property": "piezoelectric response", "method": {"name": "r²SCAN+rVV10, from the Berry phases and stresses of strained cells, the Born charges and the vibrations at Γ, at 0 K, with the response to a field in r²SCAN", "program": "dft", "known_error": "In our tests of r²SCAN on three crystals like wurtzite, d₃₃ was 2 to 20% from the measured one, and a soft crystal's coefficients, or those whose electrons' and atoms' parts largely cancel, can be much further off."}, "notes": ["The coefficients are the independent ones of one domain, in Voigt's notation, with x along a and y in the plane of a and b. e is for a held strain, and d for a free crystal. Both change sign in the inverted crystal.", "The remaining notes are on the crystal's structure and ground state.", "r²SCAN+rVV10 puts Cu's and Ag's filled d levels too high, so such a compound's gap is typically 0.6 to 1.1 eV too narrow, and can close."], "caution": "Some of these results are doubtful; see the notes after them.", "values": {"largest_longitudinal_e_C_per_m2": 0.08, "largest_longitudinal_d_pC_per_N": 1.2, "largest_shear_d_pC_per_N": 4.5, "size_of_hydrostatic_d_pC_per_N": 0.4, "largest_longitudinal_g_mV_m_per_N": 13.7, "largest_thickness_coupling_k2_percent": 0.0, "largest_shear_thickness_coupling_k2_percent": 0.1, "largest_clamped_film_e31f_C_per_m2": 0.12, "largest_harvesting_figure_GPa": 0.09, "e_C_per_m2": {"e14": -0.02, "e16": -0.08, "e21": -0.09, "e22": 0.07, "e23": 0.02, "e25": 0.01, "e34": 0.01, "e36": -0.01}, "d_pC_per_N": {"d14": -3.7, "d16": -2.3, "d21": -1.2, "d22": 1.1, "d23": 0.5, "d25": 1.9, "d34": 1.6, "d36": -0.2}, "elastic_constants_GPa": {"C11": 115, "C12": 43.8, "C13": 5.8, "C22": 117, "C23": 6.5, "C33": 35.7, "C44": 6.8, "C55": 7.6, "C66": 36.0, "C15": 1.0, "C25": -1.5, "C35": -0.4, "C46": -1.5}}, "structure": {"cell": {"a": 6.043, "b": 10.476, "c": 6.781, "beta": 106.72}, "sites": [["Ag", "2a", 0, 0, 0], ["Ga", "2a", 0, 0.6658, 0], ["P", "4c", 0.0554, 0.3333, 0.1706], ["S", "4c", 0.2174, 0.5035, 0.2537], ["S", "4c", 0.2316, 0.6796, 0.7493], ["S", "4c", 0.2431, 0.3163, 0.7492]], "relaxed_in": "r²SCAN+rVV10", "starting_structure": "a calculated one, made by putting other elements into a structure from the Materials Project or the Crystallography Open Database and relaxing it with the learned potential PET-OMat"}, "ground_state": {"method": "r²SCAN+rVV10", "program": "dft", "energy_above_hull_meV_per_atom": 18, "magnetic_order": "none"}, "notes_on_the_results": {"notes": ["The longitudinal e is largest in size along (x, y, z) = (0.86, 0.51, 0.06), at −0.08 C/m². Of that, +0.09 comes from the electrons with the atoms held, and −0.17 from the atoms' shifts, which follow the vibration at 551 cm⁻¹ (62% P and 37% S, by kinetic energy).", "A plate's most nearly longitudinal thickness vibration has a coupling k² of under 0.1%, however the plate is cut. A shear thickness vibration's k² is up to 0.1%, with the normal along (x, y, z) = (0.88, 0.00, 0.47). Its motion is along (x, y, z) = (0.00, 1.00, 0.00), with an e of 0.07 C/m² in size and a stiffness at zero field of 28.2 GPa. The static permittivity along that normal is 13.7.", "In a film that its substrate holds in the plane, the transverse coefficient e₃₁,f, which is the charge on its faces for a stretch in the plane, is up to 0.12 C/m² in size, with the film's normal along b. With that normal, e₃₁,f is −0.12 C/m² for a stretch along (x, y, z) = (1.00, 0.00, −0.10), against +0.01 for one across that. Of the −0.12, +0.10 comes from the electrons with the atoms held, and −0.22 from the atoms' shifts, to which the vibration at 553 cm⁻¹ (62% P and 38% S, by kinetic energy) gives −0.33. The harvesting figure e₃₁,f²/ε is up to 0.09 GPa, with the normal along b, where the film's relative permittivity is 16.1.", "In size, the largest longitudinal d is 1.2 pC/N, along (x, y, z) = (0.85, 0.51, 0.15). The largest voltage coefficient g of a plate with electrodes on its faces, which is d over the free crystal's permittivity, both along its normal, is 13.7 mV m/N, along (x, y, z) = (−0.10, 0.51, 0.86). The largest shear coefficient of any cut is 4.5 pC/N in size, with the field along (x, y, z) = (−0.92, 0.00, 0.38), and the shear in the plane normal to the field. The hydrostatic coefficient, which is the polarisation that an equal pressure on all sides gives, is 0.4 pC/N in size. For a field along the polar axis, in whichever sense gives the larger result, the least of the three principal strain coefficients is −1.1 pC/N.", "No total e here reaches 0.1 C/m², and two programs' values can differ by 0.02 C/m², so e and the figures that follow from it are rough.", "The remaining notes are on the crystal's structure and ground state.", "The crystal lies 18 meV per atom above another structure of this formula, one built by analogy with a form of AgGaP₂Se₆, in space group Pbca."]}, "run_times": {"this_property": ["r²SCAN+rVV10 finite-difference Γ-point phonons with their ground state (10 atoms, 80 k-points): 90 s on 16 vCPUs (Intel Xeon).", "r²SCAN DFPT permittivity and Born charges with their ground state (10 atoms, 80 k-points, further k-points of its own for the field's response): 40 s on 16 vCPUs (Intel Xeon).", "r²SCAN+rVV10 single point with Berry-phase polarisation, 5 runs (10 atoms, 180 k-points): 26 to 37 s each on 4 vCPUs (Intel Xeon), summing to 2.4 min.", "r²SCAN+rVV10 single point with Berry-phase polarisation, 4 runs (10 atoms, 180 k-points): 14 to 26 s each on 16 vCPUs (Intel Xeon), summing to 77 s.", "Together these used 65 vCPU-minutes."]}}